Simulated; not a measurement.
{"formula": "KBaPO4", "space_group": "Pnma", "property": "lattice thermal conductivity", "of": {"temperature_K": 300}, "method": {"name": "the phonons' Boltzmann equation with three-phonon, four-phonon and isotope scattering, and wave-like tunnelling between branches, on forces from r²SCAN", "program": "The DFT code, and phono3py 4.13, with our own scripts for the force constants, the four-phonon rates and the isotopes' scattering", "known_error": "In our test of r²SCAN near 300 K on 44 crystals that are bonded in three dimensions, it lay typically 13% above single crystals' measured values and 50% above polycrystals', and one in ten was off by a factor of 2. Our first tests had four-phonon rates from the quartic constants alone. With this record's method, on r²SCAN's or r²SCAN+rVV10's forces from the DFT code, 68 crystals' conductivities near 300 K lay a median of 12% above their measured values, and missed them by a factor of 1.3 on average. Most of those have no molecular ion."}, "notes": ["The conductivity is a mean over directions, for the perfect lattice as it is at 0 K, whether or not that survives to this temperature.", "The force constants were fitted to the forces in 50 randomly displaced supercells, with Born charges found by perturbation theory with r²SCAN.", "The strongest bonds set the cubic forces' share, which says little of a loosely held atom.", "The carriers' medians are weighted by the heat that each mode carries, and that of the free path needn't be the product of the other two. These medians follow whichever modes still carry the heat, so more scattering can raise them.", "Branches are counted from the lowest at each wavevector.", "The phonons' mesh has 225 wavevectors, and a listed mode's share of the heat is that of all its equivalent wavevectors together. The modes nearest Γ also stand for the longer waves that the mesh misses, so their shares, and those of the lowest frequencies, depend on the mesh.", "Tunnelling between branches is in the conductivity, and is left out of the shares of the heat and of the medians.", "An element's sites are numbered in the order in which the structure lists them.", "Wavevectors q are in the reciprocal axes of the conventional cell.", "The remaining notes are on the crystal's structure and ground state.", "The gap in r²SCAN is typically 20 to 30% too narrow, by our tests."], "values": {"conductivity_W_per_m_K": 1.3, "conductivity_by_axis_W_per_m_K": {"a": 1.3, "b": 1.3, "c": 1.1}, "isotopically_pure_conductivity_W_per_m_K": 1.3, "conductivity_in_100_nm_grains_W_per_m_K": 1.1, "conductivity_by_axis_within_one_100_nm_grain_W_per_m_K": {"a": 1.2, "b": 1.2, "c": 0.98}, "frequency_below_which_heat_is_carried_in_100_nm_grains_cm-1": {"50%": 56, "90%": 199}, "percent_of_heat_by_the_lowest_three_branches_in_100_nm_grains": 56, "lattice_thermal_diffusivity_mm2_per_s": 0.64, "isochoric_heat_capacity_MJ_per_m3_K": 1.96, "heat_carriers": {"median_free_path_nm": 7.8, "median_speed_km_per_s": 2.3, "median_lifetime_ps": 3.3, "percent_of_heat_capacity_that_carries_half_the_heat": 1.0}, "frequency_below_which_heat_is_carried_cm-1": {"50%": 52, "90%": 192}, "percent_of_heat_by_frequency_cm-1": {"0 to 25": 10, "25 to 50": 36, "50 to 75": 21, "75 to 100": 8, "100 to 125": 5, "125 to 150": 5, "150 to 175": 3, "175 to 200": 3, "200 to 225": 3, "225 to 250": 1, "over 250": 5}, "percent_of_heat_by_branch": {"1": 17, "2": 27, "3": 18, "4": 2, "5": 2, "6": 1, "7 to 84": 32}, "modes_that_carry_the_most_heat": [{"branch": 3, "at": "q = (0, 0, 1/5)", "equivalent_wavevectors": 2, "frequency_cm-1": 32, "speed_km_per_s": 4.6, "lifetime_ps": 12, "percent_of_heat": 3.6}, {"branch": 2, "at": "q = (0, 1/9, 0)", "equivalent_wavevectors": 2, "frequency_cm-1": 19, "speed_km_per_s": 2.9, "lifetime_ps": 31, "percent_of_heat": 3.5}, {"branch": 3, "at": "q = (1/5, 1/9, 0)", "equivalent_wavevectors": 4, "frequency_cm-1": 52, "speed_km_per_s": 4.5, "lifetime_ps": 4.8, "percent_of_heat": 2.8}, {"branch": 2, "at": "q = (0, 1/9, 1/5)", "equivalent_wavevectors": 4, "frequency_cm-1": 26, "speed_km_per_s": 2.7, "lifetime_ps": 15, "percent_of_heat": 2.8}, {"branch": 2, "at": "q = (0, 0, 1/5)", "equivalent_wavevectors": 2, "frequency_cm-1": 19, "speed_km_per_s": 2.8, "lifetime_ps": 24, "percent_of_heat": 2.5}, {"branch": 2, "at": "q = (1/5, 0, 0)", "equivalent_wavevectors": 2, "frequency_cm-1": 25, "speed_km_per_s": 2.8, "lifetime_ps": 16, "percent_of_heat": 2.5}, {"branch": 1, "at": "q = (1/5, 0, 0)", "equivalent_wavevectors": 2, "frequency_cm-1": 25, "speed_km_per_s": 2.7, "lifetime_ps": 17, "percent_of_heat": 2.3}, {"branch": 3, "at": "q = (0, 1/9, 0)", "equivalent_wavevectors": 2, "frequency_cm-1": 32, "speed_km_per_s": 4.6, "lifetime_ps": 7.4, "percent_of_heat": 2.1}], "heat_capacity_weighted_anharmonic_linewidth_percent_of_frequency": 2.9, "cubic_forces_at_classical_thermal_displacements_percent_of_harmonic": 14, "four_phonon_percent_of_heat_carrying_phonons_scattering": 11, "tunnelling_percent_of_conductivity": 21}, "structure": {"cell": {"a": 7.713, "b": 5.661, "c": 10.004}, "sites": [["K", "4c", 0.1606, 0.25, 0.0853], ["Ba", "4c", 0.4902, 0.25, 0.8062], ["P", "4c", 0.2362, 0.25, 0.4178], ["O", "4c", 0.0354, 0.25, 0.4152], ["O", "4c", 0.3016, 0.25, 0.5645], ["O", "8d", 0.1966, 0.5261, 0.8467]], "relaxed_in": "r²SCAN", "starting_structure": "a measured one from the Crystallography Open Database"}, "ground_state": {"method": "r²SCAN", "program": "dft", "energy_above_hull_meV_per_atom": 0, "magnetic_order": "none"}, "notes_on_the_results": {"notes": ["The isotopes' scattering is by Tamura's formula, with each atom's density of modes from our own sum over 11,904 wavevectors, in place of phono3py's widths.", "The four-phonon rates are our own sum of the golden rule. Beside the quartic constants, their amplitude has the cubic ones in second order, which cancel much of the quartic term where stiff bonds swing.", "Resonances, which the three-phonon rates already count, are subtracted from the four-phonon ones, and a rate that then falls below zero is set to zero.", "The conductivity would be 12% higher without four-phonon scattering, and unchanged in the relaxation-time approximation.", "Our own correction for the longest sound waves, which phono3py's mesh samples poorly, gives 12% of the conductivity.", "The grains' walls are taken to scatter every phonon. The conductivity in grains includes 0.27 W/(m K) of tunnelling, which was calculated again with the walls' scattering added to the modes' widths. The values by axis within one grain include tunnelling.", "Tunnelling isn't calculated again for the mean values without four-phonon scattering and with one isotope of each element, but is held at 0.26 W/(m K).", "By the fitted force constants, the lowest optical mode at Γ is 62 cm⁻¹, with 55% of its kinetic energy on Ba, 29% on O (19% on O3) and 11% on K; and the lowest mode of the waves that double the cell, at q = (0, 0, 1/2), is 41 cm⁻¹, moving the atoms mostly along b, with 52% of its kinetic energy on Ba, 25% on O (14% on O3), 12% on K and 10% on P. A mode can be low because its atoms are heavy, so these shares needn't show which atom is held most loosely.", "A separate calculation of its harmonic spectrum, by frozen waves, found no imaginary mode at its own wavevectors."]}, "run_times": {"this_property": ["Drawing of randomly displaced supercells: 3 s on 4 vCPUs (AMD EPYC).", "r²SCAN single point, 47 runs: from 20 s (140 atoms, 1 k-point) to 2.9 min (140 atoms, 6 k-points) on 4 vCPUs, summing to 46 min.", "r²SCAN single point, 5 runs: from 10 s (84 atoms, 4 k-points) to 34 s (140 atoms, 4 k-points) on 16 vCPUs, summing to 1.9 min.", "r²SCAN single point, 2 runs (140 atoms, 4 k-points): 3 s each on one H100 GPU.", "r²SCAN DFPT permittivity and Born charges with their ground state (28 atoms, 24 k-points, further k-points of its own for the field's response): 83 s on 4 vCPUs (Intel Xeon).", "phono3py and our own script, phonon Boltzmann transport with three-phonon scattering and randomly sampled four-phonon processes, after a fit of force constants to given forces (28 atoms, 225 three-phonon q-points): 8.6 min on 16 vCPUs (Intel Xeon).", "Together these used 6.0 vCPU-hours and 6 s of an H100."]}}